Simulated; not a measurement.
{"formula": "Sc9HfAl2", "space_group": "P4/mmm", "property": "magnetic ordering temperature, exchange couplings and magnons", "method": {"name": "r²SCAN linear response, with a classical Monte Carlo", "program": "The DFT code and UppASD 6.0.2"}, "notes": ["The spins are turned slightly, with all the electrons free to relax, and the energy is mapped on E = −Σ J e·e over pairs of unit vectors, so a positive J favours parallel spins.", "The response is on a k-mesh of 162 points, with 252 empty bands and a smearing of 0.1 eV.", "The model leaves out anisotropy, which can hold a collinear order against a small gain.", "The Curie–Weiss temperature is much rougher than an ordering temperature, and can have the wrong sign where couplings compete.", "A coupling's neighbours are the number of such pairs that an atom of its first site has, on average.", "An element's sites are numbered as they come in the structure.", "The values leave out spin–orbit coupling.", "The remaining notes are on the crystal's structure and ground state.", "r²SCAN can give a metal moments that are too large, or that the real one lacks, and can choose the wrong order."], "caution": "Some of these results are doubtful; see the notes after them.", "values": {"neel_temperature_K": null, "mean_field_temperature_K": null, "curie_weiss_temperature_K": 218, "model_keeps_the_order": false, "magnon_bandwidth_meV": null, "mean_spins_with_what_they_induce_μB": {"Sc3": 2.03}, "chief_couplings": [{"pair": "Sc3–Sc3", "distance_Å": 4.35, "neighbours": 1, "spins": "opposed", "J_meV": -4.5}, {"pair": "Sc3–Sc3", "distance_Å": 4.47, "neighbours": 4, "spins": "parallel", "J_meV": 11.1}, {"pair": "Sc3–Sc3", "distance_Å": 6.24, "neighbours": 4, "spins": "opposed", "J_meV": -0.32}, {"pair": "Sc3–Sc3", "distance_Å": 6.32, "neighbours": 4, "spins": "parallel", "J_meV": 4.6}, {"pair": "Sc3–Sc3", "distance_Å": 7.68, "neighbours": 4, "spins": "opposed", "J_meV": -0.7}, {"pair": "Sc3–Sc3", "distance_Å": 8.94, "neighbours": 4, "spins": "parallel", "J_meV": -0.6}, {"pair": "Sc3–Sc3", "distance_Å": 9.2, "neighbours": 1, "spins": "parallel", "J_meV": -1.0}, {"pair": "Sc3–Sc3", "distance_Å": 10.0, "neighbours": 8, "spins": "parallel", "J_meV": 1.1}]}, "structure": {"cell": {"a": 4.472, "c": 13.549}, "sites": [["Sc", "1a", 0, 0, 0], ["Sc", "2e", 0, 0.5, 0.5], ["Sc", "2g", 0, 0, 0.3395], ["Sc", "4i", 0, 0.5, 0.1708], ["Hf", "1c", 0.5, 0.5, 0], ["Al", "2h", 0.5, 0.5, 0.3367]], "relaxed_in": "r²SCAN", "starting_structure": "a calculated one from the Alexandria database"}, "ground_state": {"method": "r²SCAN", "program": "dft", "energy_above_hull_meV_per_atom": 68, "magnetic_order": "antiferromagnetic"}, "notes_on_the_results": {"notes": ["In this calculation it is a metal. The moments on Sc1 (0.14 μB), Sc4 (0.19 μB) and Hf (0.20 μB) count as induced, and not as spins.", "All of one atom's couplings add up to: Sc3 +74.8 meV. In such a sum each counts as positive where it favours this order. The model fades them out between 7 and 14 Å, and each sum is of the faded ones, though the chief couplings are given whole. In the model, parallel spins lie 9.2 meV per spin above this order, with the structure held.", "Cooled in UppASD, the model ends in another collinear order, 0.75 meV per spin below this order. That gain is 2.0% of the cooled state's energy. In that state the Sc3–Sc3 pairs at 9.20 Å that are parallel in this order have a mean cosine of −1.00, and the Sc3–Sc3 pairs at 11.16 Å that are parallel in this order have a mean cosine of −1.00.", "In a classical Monte Carlo (UppASD) the cooled state orders at 206 K, against 295 K in mean field. Since that state isn't the collinear order that was calculated, neither of its temperatures is given as a value."]}, "run_times": {"this_property": ["r²SCAN single point (24 atoms, 36 k-points, spin-polarised, light settings): 44 s on 4 vCPUs (AMD EPYC).", "r²SCAN single point with exchange couplings (24 atoms, 162 k-points, spin-polarised): 28 min on 32 vCPUs (AMD EPYC).", "UppASD, classical Heisenberg Monte Carlo temperature scan with the model's ground state (4 spins and 152 couplings per cell, supercells of some thousands of spins): 88 s on 16 vCPUs (AMD EPYC).", "Together these used 15 vCPU-hours."]}}